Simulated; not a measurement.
{"formula": "PtIn3", "space_group": "Cmcm", "property": "electric field gradients and quadrupole couplings", "method": {"name": "r²SCAN", "program": "dft", "known_error": "These runs use's own PAW data, which differ from the ground state's."}, "notes": ["The gradients are for atoms at rest. Vzz is the tensor's principal value of largest size. A coupling is the size of eQVzz/h, for the isotope's tabulated quadrupole moment Q (Stone, IAEA, INDC(NDS)-0833, 2021). A site's number counts its element's sites in the structure's order.", "Spin–orbit coupling is left out, which can move the gradients at and beside Pt and In. In our tests it moved some heavy elements' by next to nothing, and Bi's in Bi₂Se₃ by over half.", "We haven't compared a gradient at Pt with measurement, so the known error doesn't cover it."], "caution": "Some of these results are doubtful; see the notes after them.", "structure": {"cell": {"a": 4.077, "b": 9.732, "c": 8.695}, "sites": [["Pt", "4c", 0, 0.2196, 0.25], ["In", "4c", 0, 0.9316, 0.25], ["In", "8f", 0, 0.359, 0.5465]], "relaxed_in": "r²SCAN", "starting_structure": "a calculated one from the Alexandria database"}, "values": {"sites": {"Pt": {"Vzz_1e21_V_per_m2": -7.92, "asymmetry": 0.76, "Vzz_axis": "along c"}, "In1": {"Vzz_1e21_V_per_m2": 17.2, "asymmetry": 0.92, "isotope": "115In", "quadrupole_coupling_size_MHz": 321, "highest_NQR_line_MHz": 49.7}, "In2": {"Vzz_1e21_V_per_m2": -2.64, "asymmetry": 0.23, "isotope": "115In", "quadrupole_coupling_size_MHz": 49.3, "highest_NQR_line_MHz": 8.18}}}, "ground_state": {"method": "r²SCAN", "program": "dft", "energy_above_hull_meV_per_atom": 51, "magnetic_order": "none"}, "notes_on_the_results": {"notes": ["By Löwdin's projections in the DFT code, Pt's d orbitals hold 9.06 electrons, and dxy + dx²−y² − (dxz + dyz)/2 − dz² is +0.02, with z along the axis of Vzz. These counts move charge from anions to cations, so they compare only between sites with like neighbours, and to about 0.03 electron. A positive imbalance makes Vzz more positive, but uneven p orbitals, which aren't counted, often outweigh it.", "The gradient at Pt is what is left of large parts that cancel.", "At In1 and In2, a coarser mesh of k-points may change the gradient by up to a quarter, or by 0.04 × 10²¹ V/m² where it is small.", "Where the asymmetry is near 1, Vzz's sign and axis say little.", "The remaining notes are on the crystal's structure and ground state.", "The crystal's relaxation began in space group P2_1/m with 8 atoms in the primitive cell, and ended within 0.03 Å of the higher symmetry of space group Cmcm."]}, "run_times": {"this_property": ["r²SCAN single point with electric field gradients (8 atoms, 2,432 k-points): 44 s on 16 vCPUs (Intel Xeon).", "r²SCAN single point with electric field gradients on a coarser k-mesh as a check (8 atoms, 1,080 k-points): 99 s on 4 vCPUs (Intel Xeon).", "r²SCAN single point (8 atoms, 520 k-points): 14 s on 16 vCPUs (AMD EPYC).", "Together these used 22 vCPU-minutes."]}}